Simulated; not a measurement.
{"step": "MoF6* + SiH3* → MoF5* + SiH3F*", "face": "Mo(110)", "about": "Part of a network of reactions for the thermal atomic layer deposition of Mo on itself. The slab was cut from the crystal at rev-vdW-DF2's lattice (a = 3.149 Å), and is 6.7 Å thick, with its lowest 50% of atoms held. In rev-vdW-DF2's tests of this slab with Cl, CO and an adatom, a finer k-mesh than the energies' moved an energy of adsorption by up to 0.03 eV (1.5%), a wider cell (where the site was the same) by 0.02 eV (0.8%), and more held layers by 0.02 eV (0.9%), where the percentages are of those energies' mean size. ", "method": "Plane-wave PAW DFT in our DFT code. rev-vdW-DF2 made the structures and vibrations, from starts that learned potentials proposed, and r²SCAN+rVV10, optB88-vdW and RPBE are single points on those structures. optB88-vdW is close kin to rev-vdW-DF2, so their agreement shows little, and RPBE has no dispersion, so it binds large fragments too weakly. A star marks what is adsorbed. Each fragment is alone in its cell on a clean face, where a film that grows is crowded and rough. Energies are electronic, with no zero-point energy unless they say so. The slab is Mo64, with its lowest 32 atoms held, in a cell of 1.12 nm² by 25 Å, with a dipole correction. Its k-mesh is 2×2 shifted for structures and 3×3 for energies, which are extrapolated from a Gaussian smearing of 0.2 eV. Each energy had a search for lower electronic states. rev-vdW-DF2's also tested for a magnet, and the other methods have spin only where it found one. Wavenumbers are with the slab held still, so by the reduced mass the stretch of a bond to one of its atoms is too low, by up to about half where that atom is much the lighter. Reactants and products are each at their lowest found, and apart, from runs that aren't among those timed here. For a metal complex that any cycle doses, a whole silane, H2, O2, O3 and N2O, that is only among the forms in which it lands from the gas. Atoms count as bonded within 1.22 times the sum of their covalent radii plus 0.1 Å, and hollows of different stacking aren't told apart.", "search": "The learned potential PET-MAD began 36 scans and 80 guesses with the bonds half made, and refined the lowest. Another learned potential climbed from 32 copies of the lowest tops. DFT tried 1 of the lowest paths, and a lower one may exist. Moves between sites and conformers are taken to be faster than the step. One calculator jumped between all these structures, which is the likely cause of any warning on its trajectory's energy.", "known_errors": ["Against 15 barriers of small molecules on Ru, Rh, Ir and NiAl, derived from measurements (three are those of functionals that match molecular beams, one of them RPBE), the mean absolute error was 0.41 eV (46% of the mean size) in rev-vdW-DF2, 0.50 (55%) in r²SCAN+rVV10, 0.35 (39%) in optB88-vdW and 0.16 (18%) in RPBE. On average rev-vdW-DF2 put the 7 from the gas 0.56 eV (77%) too low, the 5 splittings on the surface 0.29 eV (31%) too low and the 3 recombinations 0.28 eV (22%) too high. In rev-vdW-DF2, 29 differences between them of over 0.2 eV (0.87 on average) were 58% off, and 86% had the right sign. So rev-vdW-DF2 missed our pass mark (0.2 eV and 25%, with differences under 50% off and 85% right in sign). RPBE met it. Trends between faces are barely tested. No measured case had a halogen, a precursor or a large ligand, or was on Mo or a silicide.", "In all 26 whole reactions that were checked against tabulated enthalpies (of metal halides, carbonyls and RuO₄), all four methods put the way from the gaseous precursor to the film too far uphill, by a mean 1.6 to 1.9 eV a molecule (47% to 57% of the mean size). Their spread doesn't show this error, and how it's shared among the steps is unknown.", "A random 162 steps were searched again on PET-MAD alone, about three times as hard and from another seed. In rev-vdW-DF2 its top was over 0.1 eV lower (about 14% of a typical barrier) in 24, and that much higher in 11. Only 10 of the lower ones were converged saddles that lead to the products, and those were at most 0.5 eV lower.", "As a test of the program alone, VASP made r²SCAN+rVV10 single points on the same structures for 1099 steps of smaller fragments without spin. Its barriers differed from our DFT code's by a mean 0.004 eV (0.6% of their mean size), and by at most 0.03."], "outcome": "On the lowest proposed path DFT couldn't converge this step's saddle, so the barrier is only an estimate, which may be too high or too low. The top is no stationary point: DFT relaxed it with its reacting coordinates held where PET-MAD's path was highest, and with springs on any other bond within the adsorbate that was about to part. Its distances from the slab were held too, as a first relaxation slid away from that point or was otherwise unsound. ", "reaction_energy_eV": {"rev-vdW-DF2": -2.07, "r²SCAN+rVV10": -2.09, "optB88-vdW": -1.94, "RPBE": -1.93, "range": "0.16 eV, 8% of their mean size (0.15 eV without RPBE)", "signs": "agree"}, "in_rev-vdW-DF2": {"apart": {"MoF6*": "Mo to 2 Mo; F to 1 Mo (×4)", "SiH3*": "Si to 3 Mo; H to 1 Mo (×2)", "MoF5*": "Mo to 4 Mo; F to 1 Mo (×4)", "SiH3F*": "Si to 3 Mo; H to 1 Mo (×3)"}, "at_the_top": {"bonds_to_the_slab_Å": {"Mo1–Mo(s)": [3.41], "F2–Mo(s)": [2.35], "F3–Mo(s)": [2.11], "F6–Mo(s)": [2.19], "Si8–Mo(s)": [2.42, 2.85, 2.89], "H9–Mo(s)": [2.0, 2.08], "H11–Mo(s)": [1.83, 2.06]}, "own_bonds_Å": {"Mo1–F2": 2.0, "Mo1–F3": 2.11, "Mo1–F4": 2.24, "Mo1–F5": 1.87, "Mo1–F6": 2.06, "Mo1–F7": 1.88, "F4–Si8": 1.78, "Si8–H9": 1.77, "Si8–H10": 1.5, "Si8–H11": 1.78}, "bader_charge_e": -1.82, "bader_charges_e": {"Mo1": 2.33, "F2": -0.69, "F3": -0.73, "F4": -0.83, "F5": -0.58, "F6": -0.73, "F7": -0.58, "Si8": 1.59}, "work_function_eV": {"clean": 4.84, "with_it": 5.76}, "d_band_centre_of_the_bonded_atoms_when_clean_eV": -0.21, "moment_of_the_cell_μB": 2.15, "largest_move_of_a_slab_atom_Å": 0.19, "wavenumbers_cm-1": "52i 31 43 68 86 104 124 133 143 164 174 181 195 206 214 273 285 327 349 374 387 426 435 613 651 671 750 808 846 949 1116 1468 2094"}}, "notes": ["MoF6* is taken as it lands from the gas, with no full bond from its Mo to the slab. A form with one may be much lower, and may be the one in which it lands on another face."], "run_times": ["a search for a fragment's poses with the learned potential PET-MAD (71 atoms): 204 s on 16 vCPUs (AMD EPYC).", "a search for a step's saddles with the learned potential PET-MAD (75 atoms): 1,092 s on 16 vCPUs (AMD EPYC).", "rev-vdW-DF2 search for a saddle and its ends in our DFT code, with the learned potential PET-MAD choosing the steps (75 atoms): 1,643 s on 16 vCPUs (AMD EPYC).", "rev-vdW-DF2 relaxation of a slab in our DFT code (64 atoms): 29 s on 16 vCPUs (AMD EPYC).", "rev-vdW-DF2 single point on a slab in our DFT code, with a search for lower electronic states, 3 runs (64 to 75 atoms): 20 to 500 s each on 16 vCPUs (AMD EPYC).", "r²SCAN+rVV10 single point on a slab in our DFT code, with a search for lower electronic states, 2 runs (64 to 75 atoms): 166 to 909 s each on 16 vCPUs (AMD EPYC).", "optB88-vdW single point on a slab in our DFT code, with a search for lower electronic states, 2 runs (64 to 75 atoms): 41 to 528 s each on 16 vCPUs (AMD EPYC).", "RPBE single point on a slab in our DFT code, with a search for lower electronic states, 2 runs (64 to 75 atoms): 45 to 475 s each on 16 vCPUs (AMD EPYC).", "searches for saddles and their ends with a learned potential, and not DFT (75 atoms): 31 s on one shared H100.", "rev-vdW-DF2 relaxation of a held top in our DFT code, with the learned potential PET-MAD choosing the steps (75 atoms): 212 s on 16 vCPUs (AMD EPYC).", "rev-vdW-DF2 force constants of an adsorbate by finite differences in our DFT code, 2 runs (75 atoms): 963 to 1,062 s each on 16 vCPUs (AMD EPYC)."]}